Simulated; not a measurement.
{"material": "amorphous Si₄₅N₃₉C₁₆ at 2.666 g/cm³", "nominal_atomic_percent": {"C": 16.0, "N": 39.0, "Si": 45.0}, "how_its_cells_were_made": "Learned potentials (NEPs) cooled 6 melts of about 100 atoms (starting temperature 4000 to 4600 K) at 8.8 to 41 K/ps, at the stated density. Of several coolings of each, the amorphous one of lowest energy was annealed by the learned potential PET-MAD. The amorphous ones were 1 from NEP89 and 5 from the NEP fitted to PBEsol. VASP, in r²SCAN+rVV10 without spin, then relaxed each glass's atoms at 0 K. Springs hindered gas molecules from forming while it was hot. The density is an input. So fast a quench leaves far more dangling bonds than a real film has, and the composition may really crystallise or unmix.", "cell": "Number 6 of 6. One cell's values scatter about the glass's.", "atoms_in_the_cell": {"C": 16, "N": 40, "Si": 46}, "structure": {"method": "A learned potential's quench, last relaxed in r²SCAN+rVV10 by our DFT code.", "cubic_cell_side_angstrom": 10.839, "positions_angstrom": {"C": [[10.49, 5.58, 7.61], [7.4, 9.5, 5.57], [9.41, 7.5, 4.25], [3.6, 7.31, 1.38], [6.31, 9.73, 6.38], [4.24, 0.62, 10.44], [8.83, 1.63, 8.13], [7.52, 1.59, 5.9], [4.77, 7.19, 0.66], [10.67, 5.11, 6.5], [2.49, 6.44, 1.67], [0.65, 8.72, 3.03], [9.52, 4.51, 3.82], [8.36, 1.69, 6.9], [3.79, 9.89, 10.15], [7.83, 1.79, 4.47]], "N": [[0.32, 3.43, 1.62], [6.15, 0.15, 3.46], [6.64, 6.06, 3.8], [3.94, 8.05, 4.4], [9.08, 8.97, 1.11], [1.28, 8.23, 5.8], [9.89, 7.57, 9.7], [6.7, 3.06, 9.82], [5.59, 3.27, 3.95], [2.62, 10.36, 5.02], [5.73, 5.47, 9.47], [2.5, 3.59, 3.28], [4.26, 5.57, 3.73], [10.05, 10.29, 9.64], [7.5, 6.71, 10.81], [1.28, 9.11, 8.42], [5.93, 1.14, 8.19], [1.85, 1.97, 5.77], [7.53, 0.45, 10.38], [6.1, 4.58, 1.43], [0.02, 0.06, 6.76], [1.26, 5.98, 4.1], [3.03, 9.99, 2.28], [3.19, 0.44, 7.78], [9.71, 8.32, 7.09], [10.21, 6.41, 1.4], [4.06, 3.13, 8.75], [5.72, 6.91, 6.26], [9.78, 1.0, 1.07], [1.19, 8.65, 0.32], [4.64, 1.58, 5.85], [6.5, 1.94, 1.55], [5.92, 8.23, 8.98], [8.81, 3.73, 0.86], [3.71, 8.69, 7.18], [5.95, 4.18, 6.9], [6.02, 9.77, 0.94], [7.86, 6.39, 7.92], [9.29, 10.46, 3.46], [1.01, 0.99, 3.07]], "Si": [[0.52, 7.52, 4.4], [2.6, 4.08, 8.98], [1.79, 10.3, 3.41], [8.28, 5.88, 4.48], [5.42, 8.37, 7.27], [4.88, 3.3, 5.59], [5.93, 5.87, 0.33], [2.38, 3.45, 5.05], [0.36, 4.7, 4.83], [9.63, 8.89, 2.82], [7.31, 1.59, 9.14], [10.16, 2.61, 0.43], [6.37, 1.85, 3.28], [2.43, 9.86, 0.62], [6.03, 0.58, 0.5], [0.23, 1.41, 5.67], [2.44, 1.3, 0.27], [3.09, 0.82, 6.08], [6.83, 6.78, 9.2], [1.69, 2.52, 2.21], [4.31, 1.38, 8.76], [0.96, 7.45, 1.58], [6.0, 0.71, 6.54], [9.49, 6.96, 8.16], [7.74, 10.72, 4.18], [0.39, 9.16, 6.94], [6.97, 5.67, 6.55], [10.39, 0.66, 8.43], [5.66, 4.78, 3.11], [5.23, 8.76, 10.57], [9.39, 2.64, 4.12], [10.12, 0.99, 2.75], [8.72, 8.32, 5.7], [0.94, 2.26, 9.48], [6.15, 9.41, 2.65], [2.95, 8.75, 5.62], [2.95, 9.68, 8.43], [9.06, 7.34, 0.37], [4.0, 8.63, 2.71], [9.01, 10.55, 0.17], [7.1, 3.34, 0.68], [9.93, 4.68, 1.92], [5.15, 6.77, 4.61], [0.22, 8.88, 9.77], [5.63, 3.97, 8.69], [2.63, 5.39, 3.1]]}}, "density": {"method": "It's an input.", "g_per_cm3": 2.67}, "pressure": {"method": "The static pressure at that density, in r²SCAN+rVV10 by our DFT code.", "known_error": "It was within 1.5 GPa of VASP's in 19 films. It depends on the quench, and isn't a prediction of a deposited film's stress.", "gpa": -3.7}, "thermal_conductivity": {"method": "Calculated by the harmonic theory of Allen and Feldman, in r²SCAN+rVV10 without spin, by our plane-wave PAW DFT code. That relaxed the cell's atoms again at its volume, to 0.003 eV/Å, and found its force constants by perturbation theory, at 500 eV and the k-point (¼, ¼, ¼). They were interpolated to 4×4×4 wavevectors, with the long-ranged forces of the Born charges. A mode's diffusivity sums its couplings to the others by the heat flux, and we gave that sum's delta function a Gaussian's standard deviation of 1.7 meV, which is four spacings of the lower half of the modes. The modes have Bose–Einstein statistics, and the structure is frozen at every temperature. Anharmonicity, the long free paths of sound waves, any electrons' heat and a film's interfaces are left out.", "known_error": "It failed its check, and can read far too low. For 17 films of silicon nitride, silicon and carbon at room temperature, it gave a median 0.7 of the measured value, and 0.4 to 1.0 for eight in ten. It told them apart no better than one constant does. Hydrogenated silicon came out at a third of the measured value, and a bulk diamond-like carbon at under a tenth. Three carbon films read 0.8 to 1.5 at room temperature, and 0.4 to 0.9 at 100 K.", "cautions": ["Some of these results are doubtful; see the notes after them."], "at_300_k_w_per_m_k": 1.16, "along_x_y_and_z_at_300_k_w_per_m_k": [1.14, 1.11, 1.23], "by_temperature_w_per_m_k": {"100 K": 0.448, "150 K": 0.714, "200 K": 0.913, "250 K": 1.06, "300 K": 1.16, "400 K": 1.3, "500 K": 1.37, "600 K": 1.42}, "notes_on_the_results": {"cautions": ["In this cell, halving or doubling the Gaussian changes the value at 100 K by 15%."]}}, "dielectric_response": {"method": "Perturbation theory in r²SCAN+rVV10 by our DFT code, on a shifted 2×2×2 mesh, with the ions' part from the harmonic modes at Γ. One soft mode can dominate that part in a cell.", "known_error": "These weren't checked against measurements, and defect levels in a quenched cell's gap can inflate them. In 16 cells the electronic constant was a median 7% above that of a method in VASP, and the static one 11%.", "electronic_dielectric_constant": 6.73, "static_dielectric_constant": 11.1, "mean_born_charges_e": {"C": -1.45, "N": -2.76, "Si": 2.9}}, "run_times": ["r²SCAN+rVV10 relaxation, perturbation theory with a field and Allen–Feldman sums in our DFT code (102 atoms): 656 s on 16 vCPUs (AMD EPYC)."]}